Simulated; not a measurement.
{"formula": "MgHgSe2", "space_group": "P3m1", "property": "vacancy", "of": {"defect": "Mg vacancy", "charge": 0}, "method": {"name": "r²SCAN+rVV10 supercell, relaxed in a fixed cell", "program": "dft", "known_error": "In 25 pure metals the vacancy's energy was 0.3 eV from the measured one on average and up to 1.1 eV off, and five vacancies other than O's in compounds with a gap were 0.2 to 1.1 eV too low; no alloy or metallic compound was checked, and of magnetic compounds only two oxides, whose O vacancies were 0.3 and 0.9 eV too high."}, "notes": ["It is in a supercell of 72 atoms that repeats every 12.8 Å.", "In the compound the chemical potential of Mg is at most its element's, and wherever it is lower, the vacancy costs less by as much.", "This functional tends to spread holes that may really be localised, with a distortion and a deep level, and no starting structure was made to localise a single one.", "Only the neutral defect was calculated, though in a crystal with a gap a charged one may cost less.", "The values leave out spin–orbit coupling.", "The remaining notes are on the crystal's structure and ground state.", "Without spin–orbit coupling, a narrow gap in r²SCAN+rVV10 of a compound of Sb, Te, Hg or Tl can be too wide as well as too narrow."], "caution": "Some of these results are doubtful; see the notes after them.", "structure": {"cell": {"a": 4.279, "c": 6.94}, "sites": [["Mg", "1a", 0, 0, 0], ["Hg", "1b", "1/3", "2/3", 0.4892], ["Se", "1a", 0, 0, 0.6283], ["Se", "1b", "1/3", "2/3", 0.106]], "relaxed_in": "r²SCAN+rVV10", "starting_structure": "a calculated one from the Open Quantum Materials Database"}, "values": {"formation_energy_with_its_atom_put_in_its_element_eV": 4.77, "the_same_with_no_atom_moved_eV": 5.3, "element_as": "hcp Mg (space group P6_3/mmc)", "change_of_net_moment_muB": 0.0}, "ground_state": {"method": "r²SCAN+rVV10", "program": "dft", "energy_above_hull_meV_per_atom": 38, "magnetic_order": "none"}, "notes_on_the_results": {"notes": ["Relaxing moves the nearest atoms: 4 Se by 0.14 to 0.37 Å inwards.", "The crystal's gap in r²SCAN+rVV10 is 0.67 eV, and the vacancy leaves 2.0 holes in the valence band or near it. Electrons or holes crowd the band of so small a cell, and an estimate of that, 0.12 eV, has been taken off the energy. Even so, the vacancy's energy can lie 0.5 eV from a lone one's.", "A learned potential (PET-OMat) gave DFT its first guess, and found no other low minimum by pushing the atoms around this vacancy. From the undistorted crystal, DFT reached the same energy. Two further starting structures for DFT had a new bond between two of the vacancy's anions. Those gave no clearly lower form. Also relaxed: the same site from a starting structure with bonded anions, 0.15 eV higher (its largest move is Se's 1.12 Å and its shortest new contact is Se–Se at 2.41 Å); the same site from a starting structure with bonded anions, 0.73 eV higher (its largest move is Se's 0.95 Å and its shortest new contact is Se–Se at 2.41 Å). A hybrid might put the form with bonded anions lowest, since a functional without exact exchange favours holes that are spread out. HSE with 34.5% exact exchange and spin–orbit coupling puts the Te–Te pair of CdTe's Cd vacancy 0.52 eV under the tetrahedral form (Kavanagh et al., arXiv:2103.00984)."]}, "run_times": {"this_property": ["The learned potential PET-OMat, relaxations of a supercell with a vacancy (71 atoms, 1 defect position): 32 s on 16 vCPUs (AMD EPYC).", "r²SCAN+rVV10 relaxation in a fixed cell, 5 runs (9 k-points): from 68 s (72 atoms, 6 steps) to 3.5 min (71 atoms, 9 steps) on 16 vCPUs (Intel Xeon), summing to 11 min.", "r²SCAN+rVV10 single point, 11 runs (71 atoms): from 57 s to 3.8 min (both of those: 9 k-points, spin-polarised) on 16 vCPUs (Intel Xeon), summing to 24 min.", "r²SCAN+rVV10 single point, 2 runs (4 atoms): 20 s (486 k-points) and 20 s (162 k-points) on 4 vCPUs (Intel Xeon).", "Together these used 9.4 vCPU-hours.", "Its runs, timed or not, include those on the perfect crystal, but not any shared ones behind its element's energy."]}}